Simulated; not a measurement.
{"material": "ZnO with Li on 8.33% of the cation sites and In on 8.33% of the cation sites, stress-free", "wanted": "its permittivity, stiffness and piezoelectric constants", "series": ["ZnO with 4 Li on cation sites and 4 X on cation sites, in a cell of 48 formula units, stress-free: the element X changes", "ZnO with n Li on cation sites and n In on cation sites, in a cell of 48 formula units, stress-free: the number n changes"], "method": "Plane-wave PAW DFT in our DFT code, at 0 K, in a neutral periodic cell of 48 formula units, Zn40Li4In4O48, with a smooth cutoff centred at 570 eV (510 in HSE06). Structures were searched with the learned potential PET-MAD, and relaxed on the forces of r²SCAN+rVV10. The cations are in one fixed quasi-random arrangement. The cell's a and c are relaxed, and it keeps its hexagonal shape. Values in r²SCAN, PBEsol, LDA and HSE06 are each relaxed again in that functional, on its own lattice. Gaps are between the last filled and the first empty level on four k-points that include Γ, after a search for lower electronic states. Optical permittivities and Born charges are by perturbation theory, on k-points that our DFT code refines. The ions' harmonic response, the stiffness and the Berry phases are by finite differences on a shifted 2×2×2 k-mesh, and in HSE06 on those four points.", "definitions": "Permittivities are relative and at fixed strain, stiffnesses are at fixed field, and piezoelectric constants are the proper ones. All are those of one domain, with no part from moving walls, hopping defects or a change of phase. Axis 3 is c, from a cation to the anion that it bonds along c, and the tensors are averaged about it. d33f = e33/C33 and e31f = e31 − e33·C13/C33 are a clamped film's, kt² = e33²/(e33² + ε₀·ε33·C33), and the sound speed is the longitudinal one at open circuit. The effective polar frequency is that at which one vibration with all the Born charges' strength would give the ions' part of the permittivity. The shifts are means along axis 3, for a field or a strain along it, and linearity is tested only there. Coordinations are Hoppe's effective ones.", "known_errors": ["Mean errors of r²SCAN+rVV10 against measurements at room temperature, with marks that were set beforehand: undoped wurtzites' stiffness, 5% on 15 values (mark 10%); undoped wurtzites' piezoelectric constants, 17% on 6 values (mark 20%); undoped wurtzites' static permittivity, 8% on 5 values (mark 15%); d33 in wurtzite alloys other than AlScN, 57% on 4 values (mark 30%), which misses; their gain in d33, 37% on 6 changes with doping (mark 50%); wurtzites' optical permittivity, 12% on 11 values (mark 10%) and 37% on 5 changes with doping (mark 50%), which misses.", "For ZnO and its alloys alone, the sizes were off by these amounts: static permittivity +12 to +18% (2 values); constants e +9 to +43% (3 values); constants d +71 to +122% (2 values); stiffness −19 to +14% (5 values); optical permittivity +13 to +20% (7 values).", "Most alloys' measured values are films' or resonators', and laboratories differ by up to about half, so that error may not all be the method's. Strained films, GaN's piezoelectric constants and hosts other than AlN, GaN and ZnO weren't checked against measurements.", "Against denser k-meshes, in three alloys, the semilocal permittivities, stiffnesses and e33 moved by 0.2% at most, and the shears' e by under 2%.", "In 8 polar cells VASP, along our DFT code's patterns of shifts, differed on average by 12.6% in the ions' part of ε33, 1.2% in e33 and 0.3% in C33.", "In 12 nitride alloys, the standard deviation between two or three quasi-random arrangements was 0 to 8% in e33, 1 to 12% in d33f and 0 to 5% in ε33."], "doubts": ["Some of these results are doubtful; see the notes after them."], "phases": {"wurtzite": {"static_permittivity_33": {"r²SCAN+rVV10": 10.95, "r²SCAN": 11.03, "PBEsol": 12.34, "LDA": 11.72, "HSE06": 10.21}, "static_permittivity_11": {"r²SCAN+rVV10": 9.17, "r²SCAN": 9.23, "PBEsol": 10.58, "LDA": 10.02, "HSE06": 8.49}, "optical_permittivity_33": {"r²SCAN+rVV10": 4.52, "r²SCAN": 4.46, "PBEsol": 5.49, "LDA": 5.34, "HSE06": 3.78}, "optical_permittivity_11": {"r²SCAN+rVV10": 4.46, "r²SCAN": 4.39, "PBEsol": 5.47, "LDA": 5.31, "HSE06": 3.72}, "e33_C_per_m2": {"r²SCAN+rVV10": 1.39, "r²SCAN": 1.26, "PBEsol": 1.19, "LDA": 1.29, "HSE06": 1.12}, "e31_C_per_m2": {"r²SCAN+rVV10": -0.74, "r²SCAN": -0.7, "PBEsol": -0.71, "LDA": -0.77, "HSE06": -0.61}, "e15_C_per_m2": {"r²SCAN+rVV10": -0.53, "r²SCAN": -0.5, "PBEsol": -0.5, "LDA": -0.54, "HSE06": -0.43}, "d33_pm_per_V": {"r²SCAN+rVV10": 18.2, "r²SCAN": 15.9, "PBEsol": 15.4, "LDA": 15.9, "HSE06": 13.1}, "d31_pm_per_V": {"r²SCAN+rVV10": -8.3, "r²SCAN": -7.4, "PBEsol": -7.3, "LDA": -7.6, "HSE06": -5.9}, "d15_pm_per_V": {"r²SCAN+rVV10": -15.3, "r²SCAN": -13.7, "PBEsol": -14.7, "LDA": -15.4, "HSE06": -10.5}, "d33f_pm_per_V": {"r²SCAN+rVV10": 8.3, "r²SCAN": 7.57, "PBEsol": 7.25, "LDA": 7.2, "HSE06": 6.77}, "e31f_C_per_m2": {"r²SCAN+rVV10": -1.56, "r²SCAN": -1.42, "PBEsol": -1.37, "LDA": -1.51, "HSE06": -1.21}, "thickness_coupling_kt2_percent": {"r²SCAN+rVV10": 10.6, "r²SCAN": 8.9, "PBEsol": 7.3, "LDA": 8.2, "HSE06": 7.8}, "C33_GPa": {"r²SCAN+rVV10": 168, "r²SCAN": 166, "PBEsol": 164, "LDA": 180, "HSE06": 166}, "C11_GPa": {"r²SCAN+rVV10": 188, "r²SCAN": 187, "PBEsol": 180, "LDA": 196, "HSE06": 191}, "C12_GPa": {"r²SCAN+rVV10": 118, "r²SCAN": 113, "PBEsol": 108, "LDA": 121, "HSE06": 107}, "C13_GPa": {"r²SCAN+rVV10": 100, "r²SCAN": 94, "PBEsol": 91, "LDA": 103, "HSE06": 88}, "C44_GPa": {"r²SCAN+rVV10": 35, "r²SCAN": 36, "PBEsol": 34, "LDA": 35, "HSE06": 41}, "sound_speed_along_c_km_per_s": {"r²SCAN+rVV10": 5.77, "r²SCAN": 5.71, "PBEsol": 5.62, "LDA": 5.8, "HSE06": 5.7}, "gap_eV": {"r²SCAN+rVV10": 0.91, "r²SCAN": 0.95, "PBEsol": 0.48, "LDA": 0.52, "HSE06": 2.15}, "lattice_constants_A": {"r²SCAN+rVV10": [3.257, 5.167], "r²SCAN": [3.267, 5.19], "PBEsol": [3.26, 5.196], "LDA": [3.218, 5.13], "HSE06": [3.279, 5.209]}, "what_explains_them_in_r²SCAN+rVV10": {"c_over_a": 1.586, "mean_u": 0.3867, "least_and_most_buckling_of_a_column_A": [0.3, 0.64], "volume_per_cation_site_A3": 23.74, "density_g_per_cm3": 5.639, "by_element": {"Zn": {"coordination": 3.9, "bond_A": 1.966, "bader_charge_e": 1.28, "born_charge_11_33_e": [2.09, 2.11], "shift_against_O_pm_per_MV_per_cm": 0.36, "shift_against_O_pm_per_percent_of_strain": 1.4}, "Li": {"coordination": 3.8, "bond_A": 1.966, "bader_charge_e": 0.89, "born_charge_11_33_e": [1.04, 1.09], "shift_against_O_pm_per_MV_per_cm": 0.59, "shift_against_O_pm_per_percent_of_strain": -0.33}, "In": {"coordination": 4.1, "bond_A": 2.068, "bader_charge_e": 1.84, "born_charge_11_33_e": [2.92, 3.04], "shift_against_O_pm_per_MV_per_cm": 0.64, "shift_against_O_pm_per_percent_of_strain": 1.67}, "O": {"coordination": 4.0, "bond_A": 1.977, "bader_charge_e": -1.3, "born_charge_11_33_e": [-2.07, -2.11]}}, "largest_shear_stress_that_the_held_shape_leaves_GPa": 0.2, "effective_polar_frequency_11_33_per_cm": [389, 339], "ions'_part_of_the_permittivity_33": {"linear": 6.43, "between fields of ±1 MV/cm": 6.43}, "with_the_ions_clamped": {"e33_C_per_m2": -0.57, "C33_GPa": 291}, "ions'_part_of_e33_C_per_m2": {"linear": 1.96, "between strains of ±0.5%": 1.96}}}}, "changes": {"from": "ZnO, stress-free", "the wurtzite phase's static permittivity along c": {"r²SCAN+rVV10": 1.43, "r²SCAN": 1.38, "PBEsol": 1.48, "LDA": 1.61, "HSE06": 1.17, "methods_agree_on_the_sign": "yes"}, "the wurtzite phase's e33, in C/m²": {"r²SCAN+rVV10": 0.06, "r²SCAN": 0.0, "PBEsol": -0.06, "LDA": -0.03, "HSE06": -0.04, "methods_agree_on_the_sign": "no"}, "the wurtzite phase's d33 with its plane clamped, in pm/V": {"r²SCAN+rVV10": 2.35, "r²SCAN": 1.86, "PBEsol": 1.5, "LDA": 1.69, "HSE06": 1.47, "methods_agree_on_the_sign": "yes"}, "the wurtzite phase's thickness coupling kt², in %": {"r²SCAN+rVV10": 2.0, "r²SCAN": 1.1, "PBEsol": 0.4, "LDA": 0.7, "HSE06": 0.7, "methods_agree_on_the_sign": "yes"}, "the wurtzite phase's C33, in GPa": {"r²SCAN+rVV10": -55, "r²SCAN": -55, "PBEsol": -53, "LDA": -59, "HSE06": -53, "methods_agree_on_the_sign": "yes"}}, "r²SCAN+rVV10_structure_of_the_wurtzite_phase": {"cell_A": [[9.772, 0.0, 0.0], [0.0, 11.284, 0.0], [0.0, 0.0, 10.335]], "fractional_positions": {"Zn": "0.9983 0.9991 0.9953; 0.1678 0.2462 0.9987; 0.0039 0.1602 0.2522; 0.1673 0.4082 0.2521; 0.0012 0.9978 0.5009; 0.1686 0.2410 0.5029; 0.0019 0.1641 0.7491; 0.1684 0.4144 0.7550; 0.0039 0.5032 0.9956; 0.1596 0.7581 0.9883; 0.0015 0.6728 0.2602; 0.1673 0.9266 0.2562; 0.9982 0.5007 0.5119; 0.1669 0.7588 0.5080; 0.0029 0.6686 0.7485; 0.1721 0.9185 0.7423; 0.3366 0.0010 0.9926; 0.5025 0.2445 0.9934; 0.3334 0.1644 0.2514; 0.4988 0.4032 0.2491; 0.5008 0.2408 0.5053; 0.3375 0.1660 0.7452; 0.3368 0.4928 0.9883; 0.5016 0.7599 0.9832; 0.4987 0.9325 0.2525; 0.4946 0.7624 0.5136; 0.4970 0.9213 0.7467; 0.8306 0.2394 0.9909; 0.6638 0.1565 0.2462; 0.6647 0.9990 0.4976; 0.8319 0.2436 0.5085; 0.6610 0.1653 0.7523; 0.8318 0.4139 0.7600; 0.6614 0.4976 0.9845; 0.8341 0.7561 0.9914; 0.8340 0.9243 0.2465; 0.6691 0.4962 0.5202; 0.8362 0.7554 0.5111; 0.6619 0.6671 0.7518; 0.8300 0.9207 0.7547", "Li": "0.3339 0.0027 0.5005; 0.5008 0.4126 0.7581; 0.3323 0.6689 0.7566; 0.6659 0.9991 0.9976", "In": "0.3265 0.6688 0.2198; 0.3370 0.5011 0.5132; 0.8370 0.4107 0.2445; 0.6682 0.6740 0.2557", "O": "0.0011 0.0001 0.1878; 0.1644 0.2475 0.1912; 0.9980 0.1669 0.4420; 0.1615 0.4154 0.4438; 0.9985 0.9992 0.6906; 0.1658 0.2507 0.6920; 0.0021 0.1664 0.9402; 0.1652 0.4147 0.9467; 0.0087 0.5063 0.1936; 0.1514 0.7618 0.1873; 0.9997 0.6655 0.4483; 0.1659 0.9178 0.4420; 0.9985 0.4979 0.6999; 0.1686 0.7488 0.6949; 0.9984 0.6667 0.9412; 0.1668 0.9207 0.9361; 0.3306 0.0014 0.1856; 0.5017 0.2439 0.1886; 0.3341 0.1715 0.4381; 0.5092 0.4158 0.4402; 0.3333 0.0027 0.6873; 0.5010 0.2518 0.6909; 0.3321 0.1680 0.9389; 0.5003 0.4119 0.9462; 0.3341 0.4879 0.1955; 0.5033 0.7631 0.1863; 0.3338 0.6711 0.4299; 0.5008 0.9169 0.4390; 0.3323 0.5024 0.7081; 0.4970 0.7495 0.6987; 0.3310 0.6661 0.9877; 0.5002 0.9208 0.9364; 0.6679 0.9961 0.1880; 0.8347 0.2391 0.1877; 0.6695 0.1673 0.4376; 0.8336 0.4158 0.4457; 0.6678 0.0007 0.6866; 0.8339 0.2500 0.6966; 0.6663 0.1636 0.9403; 0.8357 0.4147 0.9573; 0.6603 0.4996 0.1897; 0.8412 0.7528 0.1888; 0.6654 0.6650 0.4545; 0.8338 0.9148 0.4385; 0.6695 0.4995 0.7046; 0.8321 0.7503 0.6983; 0.6670 0.6667 0.9490; 0.8338 0.9184 0.9422"}}, "notes_on_the_results": {"doubts": ["In PBEsol and LDA the wurtzite phase's gap is under 0.6 eV, where a functional's error in the gap can weigh heavily on the responses."]}, "run_times": ["one phase's search with PET-MAD, and its r²SCAN+rVV10 relaxations in our DFT code, 2 runs (96 atoms): 95 to 145 s each on 8 vCPUs (AMD EPYC, Intel Xeon).", "r²SCAN+rVV10 relaxations and responses to fields and strains, for 1 phase, in our DFT code (96 atoms): 3,928 s on 16 vCPUs (AMD EPYC).", "the phases relaxed again in r²SCAN, in our DFT code, with steps from PET-MAD (96 atoms): 49 s on 8 vCPUs (Intel Xeon).", "r²SCAN relaxations and responses to fields and strains, for 1 phase, in our DFT code (96 atoms): 2,718 s on 16 vCPUs (AMD EPYC).", "the phases relaxed again in PBEsol, in our DFT code, with steps from PET-MAD (96 atoms): 36 s on 8 vCPUs (AMD EPYC).", "PBEsol relaxations and responses to fields and strains, for 1 phase, in our DFT code (96 atoms): 2,134 s on 16 vCPUs (Intel Xeon).", "the phases relaxed again in LDA, in our DFT code, with steps from PET-MAD (96 atoms): 46 s on 8 vCPUs (Intel Xeon).", "LDA relaxations and responses to fields and strains, for 1 phase, in our DFT code (96 atoms): 4,011 s on 16 vCPUs (Intel Xeon).", "HSE06 relaxations and responses to fields and strains, for 1 phase, in our DFT code (96 atoms): 15,976 s on 16 vCPUs (Intel Xeon)."]}